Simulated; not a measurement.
{"reaction": "[Pb(C₆H₅O₂)(H₂O)₂]⁺ ⇌ [Pb(C₆H₄O₂)(H₂O)₂] + H⁺", "what": "Loss of a proton from Pb(II) with 1 × catecholate, at a net charge of +1", "ligand": {"name": "catecholate", "as_a_neutral_molecule": "C₆H₆O₂", "SMILES_without_its_movable_protons,_and_with_its_donors_numbered": "[O-:1]c1ccccc1[O-:2]"}, "about": "An equilibrium in water at 25 °C and infinite dilution, of the sort that decides what wet etches, cleans and polishes dissolve and keep in solution. A complex here has one central atom, and is given in its lowest form found, with whatever number of bound waters that has. Ions and ligands are crossed to fill series, so many of these species would really precipitate, polymerise or react further, or form too slowly to be seen, and none of that is considered.", "series": ["Loss of a proton from M(II) with 1 × catecholate, at a net charge of +1", "Loss of a proton from Pb(II) with 1 × L, at a net charge of +1", "Loss of a proton from Pb(II) with n × catecholate, at a net charge of +3 − 2n", "Loss of a proton from Pb(II) with 1 × catecholate, at a net charge of q"], "method": {"solvent": "There are two models of the water, both inside a continuum. The fuller one gives each solute 12 explicit outer waters, beyond any that are bound to its centre. The other has no outer waters. The continuum has no hydrogen bonds, and hydrates small or highly charged ions too weakly, so without outer waters a reaction that neutralises charge is often too favourable by many powers of ten.", "structures": "The learned potential OrbMol-v2, with a cheap continuum and corrections from DFT, searched the number of bound waters, the donors, the protons' places, the shape and the conformation. The lowest forms were then relaxed in B3LYP-D4 by PySCF, in C-PCM water with SMD's radii, with def2-SVP on H to F, def2-TZVP on heavier atoms (less the main groups' f functions), and diffuse functions on N, chalcogens and halogens. They were ranked by their free energy in ωB97M-V, the main method, less 8 kJ/mol for each bound water, which is our estimate of its gain from outer waters. The lowest was given outer waters, as were any close second and any likely form with one or two more bound waters, which may last only among outer ones. The lowest of those was then taken, by that method and the potential's vibrations, or by DFT's own where those were in doubt. It's used in every method. The model with no outer waters uses the form from which that cluster was begun, which needn't be its own lowest. Except under its clusters, a species is described below as it is with no outer waters.", "outer_waters": "The learned potential searched about 250 arrangements of the outer waters on that form, and B3LYP-D4 relaxed the whole of the likeliest cluster in which the solute keeps its protons and ligands. Its vibrations are from one-sided differences of DFT's forces, less the potential's estimate of their anharmonic error. A solute X has the chemical potential of X(H₂O)₁₂, less that of (H₂O)₁₂ at a twelfth of the liquid's concentration. One minimum so stands for the liquid's many arrangements. Bound waters may come off as it relaxes, which leaves more than 12 outer ones, and those further ones are subtracted at water's own chemical potential. The solute's conformation isn't searched again among the waters, so it may keep an inner hydrogen bond that they would really open. A free ligand, or an ion with only water's ligands, usually has the mean of two or three independent searches. Any CCSD(T) value with outer waters is ωB97M-V's, plus what CCSD(T) changes in the reaction without them, in which each proton is for this counted as H₃O⁺ less H₂O. There is none if a species has another form among the waters.", "free_energies": "All methods share the terms for nuclear motion: a rigid rotor with B3LYP-D4's unscaled harmonic vibrations, from differences of its forces, with Grimme's free-rotor entropy for modes under about 100 cm⁻¹. Small imaginary wavenumbers, which waters' nearly free turns often give, count as real. The terms include the spin's multiplicity and the symmetry number, which for a complex and its clusters is that of its donors on the nearest ideal polyhedron, halved if it's chiral and its ligand isn't. A linear complex has the whole molecule's, if that is larger. Other forms, conformers and orbital degeneracy aren't counted. Solutes are at 1 mol/L, and water is the pure liquid.", "energies": "Final energies are single points by PySCF, in the def2-TZVPD basis with density fitting, in SMD's continuum of water at 25 °C, with SMD18's radii for Br and I and at least 2 Å for each metal. Elements past Kr have def2's scalar-relativistic core potentials, and there is no other relativity, no spin–orbit coupling and no counterpoise correction. The second continuum is C-PCM, with 1.2 times the van der Waals radii (1.32 Å for H, and at least 2.4 Å for metals) and no surface tensions. The values in a vacuum are on the same structures. There most ions with two or more negative charges don't bind their last electrons, which only the basis holds in. CCSD(T) is a composite estimate of its basis limit in a vacuum, with ωB97M-V's solvation energy added: Hartree–Fock in quadruple zeta, MP2's correlation extrapolated from triple and quadruple zeta (both by PySCF), and Psi4's DLPNO-CCSD(T) less its local MP2 in triple zeta, with its normal cut-offs, but for a tight one on pairs and looser ones on triples. The bases are jun-cc-pV(n+d)Z for H, B to F and Al to Cl, cc-pwCVnZ for the d block, and aug-cc-pwCVnZ less its highest diffuse shell for the heavier p block, with core potentials from Cu on. The d block's outer cores and the heavier p block's d shells are correlated, and other cores are frozen. On 14 small reactions of ours, the local approximation was 0.014 eV (0.6% of their mean size) from canonical CCSD(T) on average, and at most 0.04 eV (3%), and bound every complex a little too weakly.", "water": "With outer waters, a water molecule's chemical potential is the step from (H₂O)₁₂ to (H₂O)₁₃, by the means of about 16 searches of each. Without them, it's that of one molecule in the continuum, at 55.34 mol/L.", "protons": "With outer waters, the proton's chemical potential is calculated, as the step from (H₂O)₁₂ to H⁺(H₂O)₁₂. Without them it isn't calculated: its hydration free energy is −1112.5 kJ/mol, which Tissandier and colleagues derived from measurements (as given by Kelly, Cramer and Truhlar, J. Phys. Chem. B 111, 408).", "properties": "Charges, spins and Wiberg's bond orders are of ωB97M-V's orbitals in SMD, in intrinsic atomic orbitals that are built on the free atoms' Hartree–Fock orbitals. The frontier levels are that calculation's too, where the lowest empty one is often a diffuse state, and the dipole is about the centre of mass.", "tests": "Of 464 species that were searched again with twice the starts, 13 came out over 14 kJ/mol lower with outer waters, which is 2.5 powers of ten in a constant, and 13 as much higher. The largest fall was 25 kJ/mol. Of 925 searches of outer waters on ions that had several, 1 ended over 25 kJ/mol above their middle one, or the lower of two. Such a stray is left out, but wouldn't be noticed in a complex with a ligand, which nearly always has only one. In 189 reactions with no outer waters, ωB97M-V/def2-QZVPPD was 2.9 kJ/mol from the main method on average (4.2% of their free energies' mean size). In 189 reactions with no outer waters, ωB97M-V by Psi4 was 0.9 kJ/mol from the main method on average (1.3% of their free energies' mean size).", "runs": "The runs below include those on rival forms, whose warnings needn't apply to the forms that are used."}, "results": [{"model": "with 12 outer waters", "equation": "[Pb(C₆H₅O₂)(H₂O)₂]⁺ ⇌ [Pb(C₆H₄O₂)(H₂O)₂] + H⁺", "known_error": "Against 183 pKa values of complexes and oxoacids that were measured, or follow from measured constants, ωB97M-V's values with 12 outer waters were 1.6 powers of ten off on average (26% of their mean size), with a mean error of −0.3. The other methods' average misses were: PBE0-D3(BJ) 2.2, r²SCAN-D4 2.6, CCSD(T) 2.1 (on 81). Between like-charged cases that differ only in the ion or the ligand, the 1548 changes were off by 55% of their measured mean size, and 90% of the 1221 of a power of ten or more had the right sign. Within one oxidation state, the 563 changes were off by 80% of their measured mean size, and 85% of the 362 of a power of ten or more had the right sign. The check of ωB97M-V, whose marks were 2 powers of ten, 50% and 85%, was missed. For the 50 with this case's charges, the mean error was −0.1, with a standard deviation of 2.5. For the 4 with this ion, the mean error was −1.1. Too few have this ligand to give an error for those.", "scatter": "Independent searches of one solute's outer waters scatter by about 6 kJ/mol, which here is a standard deviation of about 1.4 in the value.", "pKa": {"ωB97M-V": 3.9, "PBE0-D3(BJ)": 2.5, "r²SCAN-D4": 2.0, "CCSD(T)": 3.1}, "agreement": "The 4 methods agree in sign, and span 1.9, or 49% of ωB97M-V's value. They share the structures and the model of the water, whose errors aren't in that spread."}, {"model": "with no outer waters", "equation": "[Pb(C₆H₅O₂)(H₂O)₂]⁺ ⇌ [Pb(C₆H₄O₂)(H₂O)₂] + H⁺", "known_error": "Against 184 pKa values of complexes and oxoacids that were measured, or follow from measured constants, ωB97M-V's values with no outer waters were 3.7 powers of ten off on average (61% of their mean size), with a mean error of −1.6. The other methods' average misses were: PBE0-D3(BJ) 3.7, r²SCAN-D4 3.6, LC-ωPBE-D3(BJ) 3.8, CCSD(T) 4.3 (on 98). Between like-charged cases that differ only in the ion or the ligand, the 1583 changes were off by 91% of their measured mean size, and 87% of the 1256 of a power of ten or more had the right sign. Within one oxidation state, the 564 changes were off by 118% of their measured mean size, and 85% of the 363 of a power of ten or more had the right sign. The check of ωB97M-V, whose marks were 2 powers of ten, 50% and 85%, was missed. For the 50 with this case's charges, the mean error was −2.6, with a standard deviation of 3.1. For the 4 with this ion, the mean error was −1.7. Too few have this ligand to give an error for those.", "pKa": {"ωB97M-V": 3.0, "PBE0-D3(BJ)": 4.9, "r²SCAN-D4": 3.1, "LC-ωPBE-D3(BJ)": 5.6, "CCSD(T)": 3.9}, "agreement": "The 5 methods agree in sign, and span 2.6, or 87% of ωB97M-V's value. They share the structures and the model of the water, whose errors aren't in that spread.", "in_another_continuum": {"ωB97M-V in C-PCM": -0.4}}], "free_energy's_parts_kJ_per_mol": {"ωB97M-V energy in a vacuum": 961.3, "ωB97M-V SMD solvation": 214.5, "the protons' cited hydration": -1112.5, "B3LYP-D4 nuclear motion, with spin and symmetry": -46.1, "total with no outer waters": 17.2, "ωB97M-V change to the model with outer waters": 4.8, "total with 12 outer waters": 22.0}, "species": [{"species": "[Pb(C₆H₅O₂)(H₂O)₂]⁺", "spin": "singlet", "coordination_number": 4, "shape": "distorted seesaw", "bonds_to_the_centre": [{"donor": "phenolic O of C₆H₅O₂", "B3LYP-D4_lengths_Å": [2.267], "ωB97M-V_bond_orders": [0.48]}, {"donor": "phenolic OH of C₆H₅O₂", "B3LYP-D4_lengths_Å": [2.602], "ωB97M-V_bond_orders": [0.19]}, {"donor": "H₂O", "B3LYP-D4_lengths_Å": [2.525, 2.572], "ωB97M-V_bond_orders": [0.25, 0.22]}], "ωB97M-V_charges_e": {"Pb": 1.35, "C₆H₅O₂": -0.6, "H₂O, on average": 0.13}, "the_ligands'_movable_protons_are_on": {"phenolic O, bound to the centre": 1}, "most_positive_proton": {"on": "O", "ωB97M-V_charge_e": 0.43, "B3LYP-D4_bond_length_Å": 0.971}, "ωB97M-V_levels_eV": {"highest filled": -7.925, "lowest empty": 0.533}, "ωB97M-V_dipole_D": 12.49, "ωB97M-V_SMD_solvation_energy_kJ_per_mol": -354.5, "CCSD_T1_diagnostic": 0.0136, "B3LYP-D4_zero_point_energy_kJ_per_mol": 378.9, "symmetry_number": 0.5, "searched": {"relaxations by the learned potential": 176, "constitutions ranked by DFT": 24, "forms that DFT began to relax": 9}, "other_forms": [{"form": "[Pb(C₆H₅O₂)(H₂O)₄]⁺", "spin": "singlet", "shape": "square pyramidal", "donors": {"phenolic O of C₆H₅O₂": 1, "H₂O": 4}, "the_ligands'_movable_protons_are_on": {"phenolic O": 1}, "free_energy_above_it_with_no_outer_waters_kJ_per_mol": {"ωB97M-V": 20.2, "PBE0-D3(BJ)": 18.4, "r²SCAN-D4": 14.3, "LC-ωPBE-D3(BJ)": 26.8}}, {"form": "[Pb(C₆H₅O₂)(H₂O)₃]⁺", "spin": "singlet", "shape": "seesaw", "donors": {"phenolic O of C₆H₅O₂": 1, "H₂O": 3}, "the_ligands'_movable_protons_are_on": {"phenolic O": 1}, "free_energy_above_it_with_no_outer_waters_kJ_per_mol": {"ωB97M-V": 16.4, "PBE0-D3(BJ)": 14.9, "r²SCAN-D4": 13.4, "LC-ωPBE-D3(BJ)": 20.1}}], "B3LYP-D4_harmonic_wavenumbers_cm⁻¹": "19i 32 41 71 83 90 100 121 180 200 205 223 251 301 347 395 403 422 467 479 504 571 576 609 750 760 787 868 872 950 994 1049 1100 1145 1150 1230 1288 1301 1369 1483 1522 1567 1568 1625 1645 3172 3177 3187 3198 3739 3744 3766 3818 3824", "B3LYP-D4_atoms_Å": "Pb 0.000 0.000 0.000; O -0.088 -0.428 2.565; C -1.381 -0.481 3.045; C -1.687 -0.877 4.344; C -3.021 -0.891 4.771; C -4.031 -0.506 3.883; C -3.717 -0.113 2.578; C -2.385 -0.093 2.122; O -2.072 0.272 0.877; H -0.875 -1.169 5.015; H -3.262 -1.200 5.790; H -5.076 -0.511 4.206; H -4.504 0.185 1.880; O -0.612 -2.447 0.122; O -1.494 -0.070 -2.092; H -0.715 -2.709 1.053; H -2.331 -0.528 -1.907; H -1.093 -0.562 -2.827; H 0.552 -0.815 3.184; H 0.085 -3.026 -0.229", "forms_compared_with_outer_waters": {"about": "Each is from its own search, and as DFT left it. Their free energies are by ωB97M-V and the learned potential's vibrations, and are unsure by about 10 kJ/mol. ", "forms": [{"form": "[Pb(C₆H₅O₂)(H₂O)₂]⁺", "spin": "singlet", "shape": "seesaw", "donors": {"phenolic OH of C₆H₅O₂": 1, "phenolic O of C₆H₅O₂": 1, "H₂O": 2}, "the_ligands'_movable_protons_are_on": {"phenolic O, bound to the centre": 1}, "free_energy_kJ_per_mol": 0}, {"form": "[Pb(C₆H₅O₂)(H₂O)₅]⁺", "spin": "singlet", "shape": "pentagonal pyramidal", "donors": {"phenolic O of C₆H₅O₂": 1, "H₂O": 5}, "the_ligands'_movable_protons_are_on": {"phenolic O": 1}, "free_energy_kJ_per_mol": 13}, {"form": "[Pb(C₆H₅O₂)(H₂O)₄]⁺", "spin": "singlet", "shape": "square pyramidal", "donors": {"phenolic O of C₆H₅O₂": 1, "H₂O": 4}, "the_ligands'_movable_protons_are_on": {"phenolic O": 1}, "free_energy_kJ_per_mol": 14}]}, "its_clusters_with_outer_waters": [{"hydrogen_bonds_given_to_the_outer_waters": 5, "hydrogen_bonds_taken_from_them": 4, "ωB97M-V_charge_on_them_e": 0.15, "B3LYP-D4_bonds_to_the_centre_Å": {"phenolic O of C₆H₅O₂": [2.321], "phenolic OH of C₆H₅O₂": [2.542], "H₂O": [2.459, 2.607]}, "ωB97M-V_chemical_potential_less_that_with_no_outer_waters_kJ_per_mol": -13.7}], "the_first_cluster's_B3LYP-D4_atoms_Å": "Pb 0.000 0.000 0.000; O 0.025 -0.364 2.516; C -1.030 -1.111 2.973; C -1.088 -1.616 4.272; C -2.195 -2.371 4.682; C -3.243 -2.608 3.788; C -3.185 -2.102 2.484; C -2.078 -1.352 2.052; O -1.992 -0.892 0.791; H -0.263 -1.414 4.959; H -2.234 -2.766 5.700; H -4.112 -3.193 4.100; H -3.992 -2.292 1.772; O 1.111 -2.176 0.271; O -0.606 -1.245 -2.209; H 0.497 -2.842 0.688; H -1.362 -1.824 -1.923; H 0.139 -1.863 -2.393; H 0.902 -0.583 2.985; H 1.310 -2.518 -0.639; O -2.742 -2.533 -1.194; H -3.437 -2.033 -1.685; H -2.557 -1.983 -0.386; O -2.191 0.160 -3.988; H -1.512 -0.280 -3.424; H -2.015 1.109 -3.900; O 3.856 1.346 3.634; H 3.315 2.138 3.485; H 4.520 1.371 2.927; O -4.079 0.624 -0.039; H -3.769 1.540 -0.086; H -3.302 0.105 0.297; O -1.774 -4.999 -0.730; H -2.463 -5.674 -0.632; H -2.239 -4.162 -0.985; O 1.473 -3.065 -2.265; H 2.346 -3.012 -2.681; H 1.312 -4.028 -2.059; O 0.912 -5.545 -1.414; H 1.357 -5.542 -0.537; H -0.041 -5.425 -1.210; O -0.418 -4.079 1.437; H -1.016 -3.743 2.122; H -0.996 -4.458 0.729; O 3.263 -2.841 1.811; H 2.570 -2.531 1.178; H 4.110 -2.609 1.400; O 1.998 -5.419 1.219; H 1.131 -5.041 1.483; H 2.616 -4.677 1.378; O 2.292 -0.943 3.625; H 2.872 -0.145 3.603; H 2.729 -1.607 3.044; O -4.391 -0.708 -2.461; H -3.680 -0.352 -3.042; H -4.345 -0.151 -1.649"}, {"species": "[Pb(C₆H₄O₂)(H₂O)₂]", "spin": "singlet", "coordination_number": 4, "shape": "distorted seesaw", "opposite_each_other": ["H₂O and H₂O"], "bonds_to_the_centre": [{"donor": "phenolic O of C₆H₄O₂", "B3LYP-D4_lengths_Å": [2.268, 2.272], "ωB97M-V_bond_orders": [0.48, 0.48]}, {"donor": "H₂O", "B3LYP-D4_lengths_Å": [2.704, 2.705], "ωB97M-V_bond_orders": [0.17, 0.17]}], "ωB97M-V_charges_e": {"Pb": 1.24, "C₆H₄O₂": -1.42, "H₂O, on average": 0.09}, "most_positive_proton": {"on": "O", "ωB97M-V_charge_e": 0.421, "B3LYP-D4_bond_length_Å": 0.971}, "ωB97M-V_levels_eV": {"highest filled": -7.293, "lowest empty": 0.777}, "ωB97M-V_dipole_D": 9.63, "ωB97M-V_SMD_solvation_energy_kJ_per_mol": -140.0, "CCSD_T1_diagnostic": 0.0148, "B3LYP-D4_zero_point_energy_kJ_per_mol": 346.2, "symmetry_number": 2, "searched": {"relaxations by the learned potential": 528, "constitutions ranked by DFT": 62, "forms that DFT began to relax": 16}, "other_forms": [{"form": "[Pb(C₆H₄O₂)(H₂O)]", "spin": "singlet", "shape": "trigonal pyramidal", "donors": {"phenolic O of C₆H₄O₂": 2, "H₂O": 1}, "free_energy_above_it_with_no_outer_waters_kJ_per_mol": {"ωB97M-V": -5.6, "PBE0-D3(BJ)": -6.9, "r²SCAN-D4": -3.7, "LC-ωPBE-D3(BJ)": -7.6}}, {"form": "[Pb(C₆H₄O₂)]", "spin": "singlet", "shape": "bent", "donors": {"phenolic O of C₆H₄O₂": 2}, "free_energy_above_it_with_no_outer_waters_kJ_per_mol": {"ωB97M-V": -0.7, "PBE0-D3(BJ)": -3.4, "r²SCAN-D4": 4.7, "LC-ωPBE-D3(BJ)": -4.1}}], "B3LYP-D4_harmonic_wavenumbers_cm⁻¹": "26 49 57 70 79 91 108 136 163 190 201 222 308 312 320 352 376 475 479 519 579 601 613 751 753 792 863 869 937 978 1047 1108 1142 1219 1277 1282 1344 1466 1505 1571 1574 1606 1618 3159 3165 3174 3186 3753 3755 3831 3833", "B3LYP-D4_atoms_Å": "Pb 0.000 0.000 0.000; O -1.129 1.840 0.709; C -0.347 2.730 1.341; C -0.860 3.935 1.848; C -0.035 4.859 2.507; C 1.326 4.584 2.667; C 1.859 3.386 2.167; C 1.050 2.449 1.505; O 1.552 1.299 1.023; H -1.927 4.139 1.715; H -0.462 5.790 2.891; H 1.979 5.296 3.179; H 2.923 3.160 2.286; O 0.667 1.644 -2.042; O -0.353 -0.774 2.566; H 0.816 2.518 -1.647; H -0.273 0.031 3.104; H -1.262 -1.079 2.720; H -0.088 1.773 -2.639", "forms_compared_with_outer_waters": {"about": "Each is from its own search, and as DFT left it. Their free energies are by ωB97M-V and the learned potential's vibrations, and are unsure by about 10 kJ/mol. ", "forms": [{"form": "[Pb(C₆H₄O₂)(H₂O)₂]", "spin": "singlet", "shape": "seesaw", "donors": {"phenolic O of C₆H₄O₂": 2, "H₂O": 2}, "free_energy_kJ_per_mol": 0}, {"form": "[Pb(C₆H₄O₂)(H₂O)]", "spin": "singlet", "shape": "trigonal pyramidal", "donors": {"phenolic O of C₆H₄O₂": 2, "H₂O": 1}, "free_energy_kJ_per_mol": 6}, {"form": "[Pb(C₆H₄O₂)(H₂O)₃]", "spin": "singlet", "shape": "square pyramidal", "donors": {"phenolic O of C₆H₄O₂": 2, "H₂O": 3}, "free_energy_kJ_per_mol": 8}]}, "its_clusters_with_outer_waters": [{"hydrogen_bonds_given_to_the_outer_waters": 4, "hydrogen_bonds_taken_from_them": 5, "ωB97M-V_charge_on_them_e": -0.08, "B3LYP-D4_bonds_to_the_centre_Å": {"phenolic O of C₆H₄O₂": [2.291, 2.312], "H₂O": [2.646, 2.665]}, "ωB97M-V_chemical_potential_less_that_with_no_outer_waters_kJ_per_mol": -16.0}], "the_first_cluster's_B3LYP-D4_atoms_Å": "Pb 0.000 0.000 0.000; O -0.454 2.192 0.487; C 0.517 2.837 1.147; C 0.397 4.186 1.518; C 1.426 4.840 2.212; C 2.592 4.149 2.549; C 2.726 2.797 2.195; C 1.705 2.130 1.507; O 1.811 0.825 1.176; H -0.519 4.719 1.248; H 1.309 5.892 2.485; H 3.399 4.651 3.087; H 3.628 2.239 2.458; O 1.295 1.076 -2.065; O -1.052 -0.286 2.411; H 1.975 1.738 -1.794; H -0.843 0.480 3.007; H -0.596 -1.072 2.804; H 0.651 1.553 -2.650; O -3.564 -0.433 1.373; H -2.679 -0.375 1.813; H -4.130 0.185 1.859; O 5.074 -1.304 2.035; H 5.207 -2.224 1.760; H 4.803 -0.825 1.211; O 0.411 -2.361 3.428; H 0.449 -3.114 2.820; H 1.279 -1.893 3.320; O -0.457 1.804 4.074; H -0.205 2.534 3.485; H 0.391 1.517 4.496; O -3.392 0.292 -1.265; H -2.776 -0.335 -1.674; H -3.436 0.022 -0.313; O -0.548 2.446 -3.517; H -1.011 1.920 -4.186; H -1.218 2.601 -2.795; O 4.092 0.181 -0.065; H 3.779 -0.377 -0.814; H 3.254 0.402 0.427; O 1.888 0.908 5.193; H 1.711 0.378 5.985; H 2.221 0.263 4.519; O 3.420 2.667 -1.238; H 3.114 3.150 -0.453; H 3.839 1.859 -0.864; O 2.907 -1.141 -2.236; H 2.250 -0.407 -2.297; H 2.393 -1.912 -1.953; O -2.222 2.808 -1.423; H -2.698 1.945 -1.386; H -1.557 2.726 -0.689; O 2.579 -0.768 3.157; H 2.283 -0.171 2.414; H 3.486 -1.048 2.893"}], "run_times": ["a search by a learned potential (OrbMol-v2, with a cheap continuum), with single points and forces by B3LYP-D4 in C-PCM water in PySCF, 3 runs (25 to 32 atoms): 688 to 1,231 s each on 8 vCPUs (AMD EPYC, Intel Xeon).", "relaxation of the likeliest forms by B3LYP-D4 in C-PCM water, in PySCF (32 atoms): 1,471 s on 16 vCPUs (AMD EPYC).", "a search by a learned potential (OrbMol-v2, with a cheap continuum), with single points by B3LYP-D4 in C-PCM water in PySCF, 2 runs (3 to 25 atoms): 18 to 581 s each on 8 vCPUs (AMD EPYC).", "relaxation of the likeliest forms by B3LYP-D4 in C-PCM water, in PySCF (3 atoms): 17 s on 4 vCPUs (AMD EPYC).", "vibrations by B3LYP-D4 in C-PCM water, in PySCF (3 atoms): 5 s on 4 vCPUs (AMD EPYC).", "def2-TZVPD single points in PySCF, in four functionals in SMD water, and in ωB97M-V also in C-PCM and a vacuum, 10 runs (3 to 23 atoms): 11 to 805 s each on 4 vCPUs (AMD EPYC).", "def2-TZVPD single points in PySCF, in four functionals in SMD water, and in ωB97M-V also in C-PCM and a vacuum (26 atoms): 718 s on 8 vCPUs (AMD EPYC).", "vibrations by B3LYP-D4 in C-PCM water, in PySCF, 6 runs (13 to 26 atoms): 124 to 1,281 s each on 16 vCPUs (AMD EPYC, Intel Xeon).", "a search for forms with more bound waters by a learned potential (OrbMol-v2, with a cheap continuum), with single points by B3LYP-D4 in C-PCM water in PySCF, 2 runs (25 to 32 atoms): 185 to 290 s each on 8 vCPUs (AMD EPYC).", "a search of outer waters by a learned potential (OrbMol-v2, with a cheap continuum), 6 runs (52 to 65 atoms): 1,249 to 1,498 s each on 32 vCPUs (AMD EPYC).", "relaxation with outer waters by B3LYP-D4 in C-PCM water, in PySCF, 5 runs (52 to 62 atoms): 904 to 2,521 s each on 16 vCPUs (AMD EPYC, Intel Xeon).", "def2-TZVPD single points in PySCF, in three functionals in SMD water, 6 runs (52 to 65 atoms): 700 to 1,903 s each on 32 vCPUs (AMD EPYC).", "relaxation with outer waters by B3LYP-D4 in C-PCM water, in PySCF (65 atoms): 1,822 s on 32 vCPUs (Intel Xeon).", "vibrations with outer waters by B3LYP-D4 in C-PCM water, in PySCF, 4 runs (55 to 56 atoms): 2,342 to 3,118 s each on 32 vCPUs (AMD EPYC).", "relaxation of the likeliest forms by B3LYP-D4 in C-PCM water, in PySCF, 3 runs (22 to 28 atoms): 415 to 829 s each on 8 vCPUs (AMD EPYC, Intel Xeon)."]}